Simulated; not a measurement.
{"formula": "Cs2Ag2HfS4", "space_group": "C222", "property": "relaxed structure and formation energy", "method": {"name": "r²SCAN+rVV10", "program": "dft"}, "notes": ["A learned potential took the relaxation's first steps, and DFT finished it. No distortion of lower symmetry was looked for, except any that an order of spins or orbitals brings, so the crystal may be unstable against one.", "The values with spin–orbit coupling rest on a further run, with no atom moved. All the others leave it out.", "The hull is built from a list of measured and predicted phases of these elements, in the same method. Most of those were relaxed by a learned potential and then loosely by DFT, which in a few left the potential's cell as it was.", "In our tests the cohesive energies of 22 transition metals missed by 0.4 eV per atom on average, and a compound carries its elements' errors in proportion.", "A label such as Ag1 counts that element's sites, in the structure's order.", "The formation energy is relative to bcc Cs, fcc Ag, hcp Hf and orthorhombic S₈.", "Our list of phases has no other structure of this formula, so none was compared.", "r²SCAN+rVV10 puts Cu's and Ag's filled d levels too high, so such a compound's gap is typically 0.6 to 1.1 eV too narrow, and can close."], "structure": {"cell": {"a": 6.102, "b": 13.798, "c": 6.087}, "sites": [["Cs", "4k", 0.25, 0.25, 0.2731], ["Ag", "2a", 0, 0, 0], ["Ag", "2c", 0.5, 0, 0.5], ["Hf", "2b", 0, 0.5, 0], ["S", "8l", 0.2262, 0.3979, 0.7752]], "relaxed_in": "r²SCAN+rVV10", "before_relaxation": {"source": "a calculated one, made by putting other elements into a structure from the Materials Project or the Crystallography Open Database and relaxing it with the learned potential PET-OMat", "space_group": "C222", "cell": {"a": 6.186, "b": 14.258, "c": 6.17}, "sites": [["Cs", "4k", 0.25, 0.25, 0.2645], ["Ag", "2a", 0, 0, 0], ["Ag", "2c", 0.5, 0, 0.5], ["Hf", "2b", 0, 0.5, 0], ["S", "8l", 0.2233, 0.4004, 0.7773]]}}, "values": {"formation_energy_eV_per_atom": -1.234, "energy_above_hull_meV_per_atom": 0, "cohesive_energy_eV_per_atom": 4.22, "band_gap_eV": 2.54, "gap_is_direct": false, "least_direct_gap_eV": 2.97, "density_g_per_cm3": 5.11, "volume_Å3_per_atom": 28.47, "magnetic_order": "none", "formation_energy_with_spin_orbit_eV_per_atom": -1.233, "band_gap_with_spin_orbit_eV": 2.53, "least_direct_gap_with_spin_orbit_eV": 2.96, "dimensions_of_bonding": 3, "is_polar": false, "nearest_neighbours_Å": {"Hf–S": 2.4, "Ag–S": 2.58, "Cs–S": 3.56}, "neighbours": {"Cs": "8 S at 3.56 to 3.80 Å [CsS₈ cube]", "Ag1": "4 S at 2.58 Å and 2 Hf at 3.05 Å [AgS₄ tetrahedron, angles 99 to 116°]", "Ag2": "4 S at 2.59 Å and 2 Hf at 3.04 Å [AgS₄ tetrahedron, angles 99 to 116°]", "Hf": "4 S at 2.40 Å and 4 Ag (2 at 3.04 and 2 at 3.05 Å) [HfS₄ tetrahedron]", "S": "1 Hf at 2.40 Å, 2 Ag at 2.58 and 2.59 Å and 4 Cs at 3.56 to 3.80 Å"}, "lowest_mixture_of_other_formulas": [{"formula": "CsAg3S2", "space_group": "C2/m", "share_of_atoms": 0.333, "formation_energy_eV_per_atom": -0.513, "structure_is_from": "the Materials Project"}, {"formula": "Cs2HfS3", "space_group": "Cmcm", "share_of_atoms": 0.333, "formation_energy_eV_per_atom": -1.783, "structure_is_by_analogy": true}, {"formula": "CsAgHfS3", "space_group": "P2_1/m", "share_of_atoms": 0.333, "formation_energy_eV_per_atom": -1.403, "structure_is_from": "OQMD"}], "energy_above_that_mixture_meV_per_atom": 0}, "notes_on_the_results": {"notes": ["Through its 4 S, each Ag shares edges with 2 Hf, and corners with 4 Ag (Ag–S–Ag 113°). Through its 4 S, Hf shares edges with 4 Ag. That count leaves out Cs.", "The relaxed crystal is itself among the listed phases, one from OQMD.", "No moments survive from a start with parallel spins.", "The band gap is indirect, from the zone-boundary point k = (0.5, 0.5, 0.5) to the zone-boundary point k = (0, 1, 0). The least direct gap lies at Γ. Here k is in the reciprocal axes of the conventional cell."], "on_the_method": {"known_error": "On compounds with a large volume per atom in our tests, it missed measured formation enthalpies by 0.06 eV per atom and volumes by 1.7% on average. Its competing phases and elements may have used any of our builds. Put on one zero, their energies agreed within 0.13 meV per atom in nine of ten, but about one magnetic run in fifty ended in another state."}}, "run_times": {"relaxation_and_ground_state": ["r²SCAN+rVV10 single point, 3 runs (9 atoms): from 6 s (36 k-points) to 19 s (36 k-points, spin-polarised) on 4 vCPUs, summing to 37 s.", "r²SCAN+rVV10 relaxation (9 atoms, 36 k-points, 5 steps): 13 s on 4 vCPUs (Intel Xeon 6975P-C).", "r²SCAN+rVV10 single point with band energies, 2 runs (9 atoms, 36 k-points): 14 s (bands at 24 k-points) and 20 s (bands at 63 k-points) on 4 vCPUs (Intel Xeon 6975P-C).", "r²SCAN+rVV10+SOC single point with band energies (9 atoms, 36 k-points, bands at 10 k-points): 68 s on 4 vCPUs (Intel Xeon Platinum 8124M).", "Together these used 10 vCPU-minutes."]}}